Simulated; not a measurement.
{"material": "amorphous SiO₂/largely crystalline HfO₂ with an oxide layer of 50% B and 50% Mo", "family": "dipole layers between amorphous silica and largely crystalline hafnia", "design": {"dopant": "Mo", "codopant": "B", "share": 50}, "added_cations_1e14_per_cm2": {"B": 3.63, "Mo": 3.63}, "method": "Learned potentials made this structure. NEP89 quenched the two films, and PET-MAD relaxed them, and then, with every mass set to 25 u, melted the middle of the stack at 5000 K, held it at 3200 K for 4.5 ps, cooled it to 1400 K in 9 ps and then to 100 K, and relaxed it. r²SCAN at 500 eV (PAW, Γ point, dipole correction) then relaxed it for up to 12 steps, towards 0.12 eV/Å. Atoms tagged 0 stayed where the potentials put them, and those tagged 2 moved as one body. The undoped stacks' and crystalline oxides' values were calculated beforehand in the DFT code, with the same PAW files. A threshold shift is the vacuum step of a blank, which is the same stack with a layer of HfO₂, less this stack's.", "check_against_measurements": "This method missed its check: for six elements, differences between mean shifts were 0.32 V off, where 0.25 was allowed and predicting no change gives 0.44. That supports a large change's direction, and not its size. The other quantities are unchecked. No measured shift was compared for B. No measured shift was compared for Mo.", "limits": "There is no silicon channel, gate metal or fixed charge, and the layer was put at the interface by hand. The potentials have no explicit long-range electrostatics. PET-MAD's energies favour large dipoles more than r²SCAN's do, so it probably exaggerates differences between layers. The slab's free faces can set its gap. The melt's height is fixed by an assumed volume for each oxide, which the added thickness mostly repeats.", "note": "This is one small glass. Its step scatters from glass to glass by 0.6 to 1.2 V, depending on the layer, so only the mean of many is a prediction. A state's shares are as the DFT code divides it among the atoms, and another division would give other shares.", "zero_of_the_shifts": "The blank only adds HfO₂ to HfO₂, which should shift nothing, yet its vacuum step lies 0.26 ± 0.05 V from that of the stack with no layer, for an unknown cause. So the zero of these shifts is unsure by about that much, and those from the blank were mostly more negative than the measured ones. This layer's mean shift is negative from the blank and positive from the stack with no layer, so the calculation doesn't show which way it moves a threshold.", "threshold_shift_of_all_cells_V": {"mean": -0.224, "standard_error": 0.072, "cells": 122, "mean_from_the_stack_with_no_layer": 0.048}, "r2SCAN": {"vacuum_step_hafnia_less_silica_eV": -0.994, "slab_gap_eV": 2.636, "highest_filled_state_shares": {"O": 0.95, "Si": 0.0, "Hf": 0.03, "Mo": 0.0, "B": 0.02}, "lowest_empty_state_shares": {"O": 0.37, "Si": 0.0, "Hf": 0.06, "Mo": 0.57, "B": 0.0}, "threshold_shift_V": -0.151, "largest_force_left_eV_per_angstrom": 0.073, "dopants": {"B": {"effective_coordination_number": 2.89, "oxygen_bond_angstrom": 1.369, "share_of_its_oxygens_on_Si": 0.2, "share_of_its_oxygens_on_Hf": 0.7}, "Mo": {"effective_coordination_number": 4.13, "oxygen_bond_angstrom": 1.789, "share_of_its_oxygens_on_Si": 0.22, "share_of_its_oxygens_on_Hf": 0.56}}, "Si_O_Si_bridges": 42, "oxygens_on_one_Si": 12, "O_O_bonds": 0}, "structure_from_the_learned_potentials": {"cell_angstrom": [10.5, 10.5, 29.0], "elements": "O O O O O O O O O Si O O Si Si O Si Si Si O O O O O O O Si O O O O O Si O O O O O O O O O O Si Si Si O Si O O O Si O O O Si Si O O Si Si Si O Si O Si Si O O Si O Si Si O Hf O O Hf Hf Hf O O Hf Hf O O O O Hf O O O O Hf Hf Hf Hf Hf O O O O Hf Hf O O O Hf O Hf O O O Hf Hf O O Hf O O Hf O Hf O O O Hf Hf O O O O O O Hf O O O O O O O O O O Mo O O O O Mo O O O O O B O B Mo O Mo O O O B O O O O B", "tags": "01101110110101000101001000100111001000011100110111111101000100000100111121112212122111121122111111222112222212221121222222121221111122122212111111111111111111111111111111", "positions_angstrom": [[2.528, 2.356, 7.618], [2.987, 8.395, 10.48], [9.42, 0.177, 10.445], [9.384, 2.866, 5.345], [3.258, 3.179, 12.017], [1.045, 3.67, 12.444], [9.178, 10.483, 13.952], [5.701, 1.542, 8.003], [5.192, 2.139, 10.638], [2.792, 7.068, 9.571], [9.777, 0.232, 5.615], [1.614, 6.207, 10.326], [1.121, 2.605, 8.392], [8.433, 1.396, 10.922], [4.651, 5.591, 5.075], [5.046, 5.304, 8.23], [5.757, 1.38, 6.39], [9.259, 9.313, 9.601], [10.267, 6.33, 7.431], [7.558, 2.085, 9.736], [6.161, 8.542, 7.733], [0.676, 4.146, 8.235], [5.961, 7.607, 10.849], [8.3, 8.687, 6.063], [2.06, 7.514, 8.216], [2.782, 2.344, 5.999], [0.792, 8.724, 13.036], [6.246, 7.569, 5.29], [6.214, 5.723, 7.198], [10.192, 8.078, 10.093], [10.149, 6.307, 12.082], [0.007, 6.529, 10.511], [2.756, 3.814, 5.311], [6.211, 10.37, 5.916], [7.476, 0.777, 12.082], [10.495, 1.789, 7.55], [9.468, 9.701, 8.069], [2.093, 6.323, 5.906], [4.251, 1.66, 5.777], [5.089, 9.741, 9.731], [1.16, 2.282, 9.992], [7.723, 8.911, 9.754], [6.706, 8.83, 6.236], [8.045, 3.649, 5.932], [3.966, 9.599, 10.91], [3.278, 0.539, 11.135], [3.29, 5.213, 5.894], [9.841, 7.28, 17.235], [9.459, 2.521, 11.45], [4.28, 6.395, 9.246], [4.07, 1.832, 11.717], [5.71, 4.04, 9.009], [7.243, 8.8, 12.854], [8.984, 4.938, 14.491], [1.117, 7.121, 6.945], [7.718, 10.274, 13.342], [1.428, 1.684, 5.35], [7.371, 4.934, 5.103], [9.78, 4.975, 8.197], [0.571, 2.358, 11.543], [6.162, 5.963, 5.592], [6.855, 2.518, 5.955], [9.676, 9.382, 6.499], [8.59, 4.231, 7.372], [10.389, 1.69, 5.919], [6.2, 8.598, 9.443], [3.717, 4.89, 7.424], [0.492, 8.458, 6.253], [5.82, 8.102, 12.445], [9.513, 5.494, 9.714], [6.032, 2.464, 9.308], [9.367, 3.055, 17.633], [3.541, 9.125, 23.925], [4.99, 6.701, 15.648], [7.194, 2.108, 19.076], [3.499, 5.126, 16.086], [1.792, 2.724, 23.494], [1.792, 7.973, 23.492], [6.755, 4.167, 18.633], [7.044, 6.684, 23.861], [1.656, 6.064, 18.158], [3.541, 5.309, 22.394], [5.292, 7.972, 23.493], [3.415, 5.575, 20.166], [8.707, 6.999, 19.541], [10.488, 8.093, 20.681], [4.844, 3.154, 18.902], [0.046, 0.059, 22.394], [2.661, 3.063, 16.575], [8.004, 3.128, 16.672], [0.04, 3.875, 23.918], [5.291, 9.439, 22.105], [3.271, 4.426, 18.344], [5.421, 1.233, 19.649], [1.756, 7.241, 19.888], [0.607, 0.065, 14.147], [5.139, 6.722, 19.802], [6.206, 5.121, 15.366], [0.043, 6.685, 23.861], [3.543, 1.435, 23.867], [1.793, 4.188, 22.103], [9.957, 5.568, 18.449], [1.702, 1.36, 19.675], [8.794, 9.443, 22.101], [1.794, 1.462, 21.913], [8.795, 6.714, 21.907], [8.792, 2.722, 23.487], [0.043, 9.126, 23.918], [8.653, 0.572, 19.416], [7.039, 3.873, 23.914], [5.289, 1.46, 21.907], [7.043, 1.433, 23.858], [1.252, 7.666, 16.665], [3.486, 9.531, 17.867], [5.292, 6.711, 21.909], [0.272, 5.597, 20.279], [5.29, 2.723, 23.488], [8.791, 4.192, 22.1], [8.798, 1.463, 21.905], [0.042, 5.308, 22.392], [1.795, 6.71, 21.909], [7.042, 0.057, 22.392], [0.003, 0.405, 20.253], [3.542, 3.876, 23.92], [9.786, 1.571, 18.015], [7.041, 5.308, 22.392], [3.542, 0.058, 22.398], [1.596, 8.745, 18.402], [4.009, 10.448, 15.696], [9.148, 7.686, 14.448], [3.428, 0.456, 20.141], [5.109, 5.602, 18.088], [1.795, 9.437, 22.101], [8.793, 7.975, 23.489], [5.155, 0.005, 18.166], [3.542, 6.683, 23.864], [0.042, 1.434, 23.864], [5.29, 4.19, 22.098], [5.345, 2.346, 15.902], [7.043, 9.124, 23.918], [8.854, 3.888, 18.983], [1.064, 9.241, 15.594], [1.003, 1.115, 12.478], [6.655, 7.794, 16.351], [7.637, 4.062, 15.04], [7.836, 5.797, 17.641], [1.355, 1.438, 15.441], [10.468, 4.088, 17.11], [6.488, 7.954, 18.934], [7.807, 7.757, 17.754], [3.568, 7.911, 16.594], [8.464, 9.435, 18.136], [2.002, 3.218, 19.302], [1.154, 6.512, 14.867], [6.723, 0.114, 14.629], [2.912, 4.021, 15.543], [6.675, 5.261, 20.248], [9.394, 7.318, 20.647], [5.15, 0.989, 14.905], [7.24, 2.932, 13.835], [0.049, 7.232, 13.645], [4.605, 1.442, 13.225], [6.944, 10.488, 20.332], [3.717, 8.143, 19.531], [2.05, 1.751, 16.532], [2.286, 0.931, 17.653], [2.667, 3.828, 14.23], [4.667, 9.26, 12.335], [5.299, 7.187, 13.714], [2.307, 3.571, 12.937]]}, "structure_after_r2SCAN": {"cell_angstrom": [10.5, 10.5, 29.0], "elements": "O O O O O O O O O Si O O Si Si O Si Si Si O O O O O O O Si O O O O O Si O O O O O O O O O O Si Si Si O Si O O O Si O O O Si Si O O Si Si Si O Si O Si Si O O Si O Si Si O Hf O O Hf Hf Hf O O Hf Hf O O O O Hf O O O O Hf Hf Hf Hf Hf O O O O Hf Hf O O O Hf O Hf O O O Hf Hf O O Hf O O Hf O Hf O O O Hf Hf O O O O O O Hf O O O O O O O O O O Mo O O O O Mo O O O O O B O B Mo O Mo O O O B O O O O B", "tags": "01101110110101000101001000100111001000011100110111111101000100000100111121112212122111121122111111222112222212221121222222121221111122122212111111111111111111111111111111", "positions_angstrom": [[2.528, 2.356, 7.618], [2.974, 8.345, 10.544], [9.525, 0.274, 10.42], [9.384, 2.866, 5.345], [3.265, 3.202, 11.732], [1.098, 3.784, 12.288], [9.242, 10.566, 13.881], [5.701, 1.542, 8.003], [5.267, 2.054, 10.568], [2.756, 7.05, 9.589], [9.777, 0.232, 5.615], [1.515, 6.238, 10.309], [1.121, 2.605, 8.392], [8.496, 1.479, 10.855], [4.651, 5.591, 5.075], [5.046, 5.304, 8.23], [5.757, 1.38, 6.39], [9.226, 9.415, 9.605], [10.267, 6.33, 7.431], [7.632, 2.152, 9.655], [6.161, 8.542, 7.733], [0.676, 4.146, 8.235], [6.095, 7.616, 10.691], [8.3, 8.687, 6.063], [2.06, 7.514, 8.216], [2.782, 2.344, 5.999], [0.593, 8.739, 12.883], [6.246, 7.569, 5.29], [6.214, 5.723, 7.198], [10.056, 8.103, 10.05], [9.955, 6.354, 11.989], [-0.092, 6.567, 10.464], [2.756, 3.814, 5.311], [6.211, 10.37, 5.916], [7.539, 0.854, 12.004], [10.495, 1.789, 7.55], [9.468, 9.701, 8.069], [2.093, 6.323, 5.906], [4.251, 1.66, 5.777], [4.981, 9.708, 9.631], [1.201, 2.269, 9.955], [7.637, 9.299, 9.736], [6.706, 8.83, 6.236], [8.045, 3.649, 5.932], [3.97, 9.566, 10.89], [3.293, 0.505, 11.149], [3.29, 5.213, 5.894], [10.2, 7.534, 16.897], [9.5, 2.62, 11.388], [4.235, 6.348, 9.279], [4.092, 1.841, 11.599], [5.722, 4.045, 9.002], [7.422, 8.833, 12.649], [9.2, 5.224, 14.157], [1.117, 7.121, 6.945], [7.822, 10.302, 13.208], [1.428, 1.684, 5.35], [7.371, 4.934, 5.103], [9.78, 4.975, 8.197], [0.603, 2.441, 11.469], [6.162, 5.963, 5.592], [6.855, 2.518, 5.955], [9.676, 9.382, 6.499], [8.59, 4.231, 7.372], [10.389, 1.69, 5.919], [6.21, 8.694, 9.388], [3.717, 4.89, 7.424], [0.492, 8.458, 6.253], [5.997, 8.107, 12.289], [9.443, 5.5, 9.679], [6.087, 2.479, 9.267], [9.76, 3.233, 17.14], [3.851, 9.297, 23.458], [5.269, 6.779, 15.494], [7.495, 2.313, 18.566], [3.686, 5.266, 15.787], [2.102, 2.896, 23.028], [2.103, 8.145, 23.026], [7.08, 4.38, 18.137], [7.354, 6.856, 23.394], [1.976, 6.253, 17.762], [3.851, 5.481, 21.927], [5.602, 8.144, 23.026], [3.759, 5.747, 19.72], [9.015, 7.187, 19.09], [10.798, 8.26, 20.257], [5.16, 3.386, 18.459], [0.356, 0.231, 21.927], [2.922, 3.156, 16.161], [8.463, 3.152, 16.107], [0.35, 4.047, 23.451], [5.601, 9.611, 21.638], [3.552, 4.602, 17.96], [5.736, 1.46, 19.184], [2.067, 7.45, 19.466], [0.684, 0.138, 13.975], [5.472, 6.95, 19.351], [6.457, 5.128, 15.204], [0.353, 6.857, 23.394], [3.853, 1.607, 23.4], [2.103, 4.36, 21.636], [10.266, 5.763, 17.986], [1.955, 1.552, 19.242], [9.104, 9.615, 21.634], [2.104, 1.634, 21.446], [9.105, 6.886, 21.44], [9.102, 2.894, 23.021], [0.353, 9.298, 23.452], [8.964, 0.786, 18.958], [7.349, 4.045, 23.447], [5.599, 1.632, 21.44], [7.353, 1.605, 23.391], [1.651, 7.828, 16.289], [3.762, 9.777, 17.546], [5.602, 6.883, 21.442], [0.536, 5.786, 19.83], [5.6, 2.895, 23.021], [9.102, 4.364, 21.633], [9.108, 1.635, 21.438], [0.352, 5.48, 21.926], [2.105, 6.882, 21.443], [7.352, 0.229, 21.925], [0.291, 0.554, 19.816], [3.852, 4.048, 23.454], [10.211, 1.793, 17.648], [7.351, 5.48, 21.926], [3.852, 0.23, 21.932], [1.893, 8.949, 18.034], [4.084, 10.621, 15.472], [9.131, 7.842, 14.495], [3.718, 0.625, 19.639], [5.417, 5.874, 17.598], [2.105, 9.609, 21.634], [9.104, 8.147, 23.022], [5.48, 0.223, 17.716], [3.852, 6.856, 23.398], [0.352, 1.606, 23.398], [5.6, 4.362, 21.632], [5.661, 2.458, 15.683], [7.353, 9.296, 23.451], [9.16, 4.067, 18.451], [1.592, 9.422, 15.231], [1.076, 1.2, 12.366], [6.899, 7.969, 16.037], [7.905, 4.216, 14.646], [8.19, 5.989, 17.164], [1.377, 1.632, 15.174], [10.839, 4.297, 16.643], [6.853, 8.155, 18.564], [8.162, 7.974, 17.333], [3.871, 8.067, 16.306], [8.77, 9.678, 17.662], [2.279, 3.41, 18.885], [1.211, 6.643, 14.62], [6.778, 0.096, 14.451], [3.106, 4.175, 15.202], [6.985, 5.427, 19.763], [9.712, 7.477, 20.197], [5.302, 1.103, 14.732], [7.435, 3.23, 13.351], [-0.1, 7.254, 13.552], [4.676, 1.62, 13.113], [7.257, 10.712, 19.866], [4.029, 8.336, 19.166], [2.213, 1.908, 16.168], [2.502, 1.097, 17.273], [2.859, 4.082, 13.89], [4.821, 9.254, 12.239], [5.555, 7.14, 13.513], [2.396, 3.703, 12.676]]}, "run_times": ["melt and quench of 2 cells with the learned potential PET-MAD, 64 runs (170 atoms): 2,168 to 5,358 s each on 4 vCPUs (AMD EPYC, Intel Xeon).", "r²SCAN relaxation, 128 runs (170 atoms): 112 to 1,341 s each on 16 vCPUs (AMD EPYC, Intel Xeon).", "HSE06 single point, 4 runs (170 atoms): 652 to 922 s each on 16 vCPUs (AMD EPYC, Intel Xeon)."]}